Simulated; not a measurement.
{"formula": "La3Ag3In8", "space_group": "Immm", "property": "optical response and colour of a metal", "method": {"name": "r²SCAN", "program": "dft", "known_error": "In our tests on 21 metals, its reflectance near 633 nm missed the measured one by 4 percentage points in the median, but by 19 to 28 in copper, TiN and AuAl₂, and in an earlier test by 38 in VN."}, "notes": ["The spectrum is that of independent particles, without local fields or spin–orbit coupling. The free electrons' damping isn't calculated, but taken as 0.1 eV. The transitions between bands are smeared by 0.1 eV, and their lifetimes, which would smooth peaks and dips, are left out.", "A reflectance is a flat surface's at normal incidence, and the colour is that of its mirror reflection in daylight. They and ε are means over polarisations. The film is free-standing and has that mean ε, and the sunlight is AM1.5G. The sphere is far smaller than the wavelength, and a value for a range is a mean over photon energy.", "r²SCAN puts the filled d bands of Ag too high, so any transitions from them begin too low, in a true metal by some tenths of an eV. r²SCAN misplaces the f levels of La, so the transitions from or to them are unreliable.", "The lowest plasmon is taken as the first energy at which ε₁ rises through zero with an ε₂ under 2, or under 5 if that zero is sharp. The strongest peak of energy loss can lie far higher. Over 8 eV ε₁ often grazes zero, so the plasmon can be many eV wide, and another zero could have counted. Its energy hasn't been tested against measurement."], "values": {"unscreened_plasma_energy_of_free_electrons_eV": 2.35, "least_unscreened_plasma_energy_over_polarisations_eV": 1.93, "polarisation_of_plasmon_and_onset": "along a", "lowest_plasmon_eV": 11.33, "interband_onset_eV": null, "reflectance_percent": {"450 nm": 58, "550 nm": 59, "633 nm": 61, "650 nm": 61}, "permittivity_at_633_nm": {"ε1": -4.3, "ε2": 26}, "interband_ε2": {"0.5 eV": 50, "0.75 eV": 47, "1 eV": 47, "1.25 eV": 42, "1.5 eV": 39, "2 eV": 25, "3 eV": 16, "5 eV": 5.7}, "plasmonic_quality_−ε1/ε2_at_633_nm": 0.16, "colour_CIELAB": {"L*": 81, "a*": 1, "b*": 1, "C*": 1}, "sunlight_absorbed_by_an_opaque_piece_percent": 38, "daylight_through_a_10_nm_film_percent": 19, "width_of_hyperbolic_range_eV": 0.0, "absorption_of_a_small_sphere_in_water_um2_per_um3": {"400 to 700 nm": 13, "700 to 1350 nm": 3.6}, "mean_interband_ε2_from_800_to_2500_nm": 45}, "structure": {"cell": {"a": 4.853, "b": 10.309, "c": 14.01}, "sites": [["La", "2a", 0, 0, 0], ["La", "4i", 0, 0, 0.2956], ["Ag", "2d", 0.5, 0, 0.5], ["Ag", "4h", 0, 0.1647, 0.5], ["In", "8l", 0, 0.2918, 0.1356], ["In", "8l", 0, 0.3615, 0.3498]], "relaxed_in": "r²SCAN", "starting_structure": "a calculated one from the Alexandria database"}, "ground_state": {"method": "r²SCAN", "program": "dft", "energy_above_hull_meV_per_atom": 1, "magnetic_order": "none"}, "notes_on_the_results": {"notes": ["The free electrons' plasma energy is 2.35 eV (2.7 along a, 1.9 along b and 2.3 along c). The plasmon is given for light polarised along a, where the crystal conducts best. That polarisation's ε₁ first rises through zero at 0.43 eV, but with an ε₂ of 69 that is too damped to count as a plasmon. The lowest zero that is sharp, or has little loss, is the plasmon at 11.33 eV.", "For light polarised along a, the ε₂ of the transitions between bands is already over 1 at 0.3 eV, the lowest energy that is looked at, so no onset is given. A clear window, in which it stays under 1 just above the plasmon, is looked for only where the plasmon lies under 5 eV.", "At 633 nm, depending on the polarisation, it reflects 59% along a, 62% along b and 63% along c, a contrast of 4 points.", "The absorption of a small sphere of it in water has no strong, clear peak between 0.5 and 5 eV, but rises to 90 μm² per μm³ by 5 eV. The sphere's plasmon needs ε₁ near −3.5 and a small ε₂.", "From 1.35 eV to 1.52 eV, ε₁ is negative for one polarisation and positive for another, and that is the widest of several such stretches. But to count as hyperbolic it has to be larger in size than ε₂ in both, and no such range is 0.05 eV wide. Within that stretch it comes nearest at 1.42 eV, where ε is 4.4 + 41i along a, −5.2 + 46i along b and 4.1 + 42i along c."]}, "run_times": {"this_property": ["r²SCAN single point with independent-particle optics (14 atoms, 189 k-points, 231 bands, k·p interpolation between the k-points): 5.5 min on 4 vCPUs (AMD EPYC)."]}}